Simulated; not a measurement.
{"formula": "Ti7GaN2", "space_group": "Fm-3m", "property": "orbital make-up of the electronic states", "method": {"name": "r²SCAN, with Löwdin's projections of the states", "program": "our DFT code", "known_error": "In our tests on 61 crystals, our DFT code and VASP agreed within 0.05 eV on a centre and 1 point on a share nine times in ten, but another choice of orbitals often changes a share by 10 to 60% of itself, and typically moves a centre by 0.1 eV, or by 0.3 for an early metal's d and 0.7 for a metal's p."}, "notes": ["Our DFT code projects the states on free atoms' orbitals, made orthogonal by Löwdin's method, and our own script averages over energy, so counts and shares are approximate.", "A shell's centre is the mean energy of the middle 80% of its filled states, over all its element's atoms, and its marks are the means around their 10% and 90% points. Its count includes its share of the bonds, so a formally empty shell has one too.", "What a shell has below the lowest energy that is counted, as in the 2s bands of N, O and F, is left out, so its count can be short.", "Energies are from the Fermi level, and states are counted down to −12 eV, or −17 for Ga 4s. A shell may have gaps between its marks, so its centre is a mean and needn't be a level. Weight in a distant band can pull a mark far out, and the centre too.", "Densities of states are of both spins, and are converged to about 5%, except beside narrow peaks and in dips. Those at the Fermi level are averaged over about 0.1 eV, so beside a steep edge they take in its tail.", "The rest of the states lies in shells that aren't named, such as most elements' outer s, or in no orbital, as between the atoms. Most metals' empty p shells aren't projected on, so their neighbours' counts and shares take in part of that weight.", "The remaining notes are on the crystal's structure and ground state.", "r²SCAN can give a metal moments that are too large, or that the real one lacks, and can choose the wrong order."], "structure": {"cell": {"a": 8.257}, "sites": [["Ti", "4a", 0, 0, 0], ["Ti", "24d", 0, 0.25, 0.25], ["Ga", "4b", 0.5, 0.5, 0.5], ["N", "8c", 0.25, 0.25, 0.25]], "relaxed_in": "r²SCAN", "starting_structure": "a calculated one, made by putting other elements into a structure from the Materials Project or the Crystallography Open Database and relaxing it with the learned potential PET-OMat"}, "values": {"filled_shells": {"Ti 3d": {"electrons_per_atom": 2.8, "centre_eV": -1.6, "lower_mark_eV": -5.1, "upper_mark_eV": -0.2}, "Ga 4s": {"electrons_per_atom": 1.2, "centre_eV": -7.03, "lower_mark_eV": -7.5, "upper_mark_eV": -4.6}, "Ga 4p": {"electrons_per_atom": 2.8, "centre_eV": -2.44, "lower_mark_eV": -4.3, "upper_mark_eV": -1.1}, "N 2p": {"electrons_per_atom": 4.2, "centre_eV": -5.24, "lower_mark_eV": -6.4, "upper_mark_eV": -3.9}}, "states_at_the_fermi_level_per_eV_per_atom": 0.74, "mean_states_per_eV_per_atom_in_ranges_from_the_fermi_level": {"−1.5 to 0 eV": 0.95, "−0.3 to 0 eV": 1.0, "0 to 0.3 eV": 0.68, "0 to 1.5 eV": 0.9}, "shares_at_the_fermi_level_percent": {"Ti 3d": 91, "Ga 4p": 2, "N 2p": 2, "the rest": 6}, "states_at_the_fermi_level_per_eV_per_atom_of_its_element": {"Ti 3d": 0.95, "Ga 4s": 0.004, "Ga 4p": 0.11, "N 2p": 0.057}}, "ground_state": {"method": "r²SCAN", "program": "our DFT code", "energy_above_hull_meV_per_atom": 71, "magnetic_order": "ferromagnetic"}, "notes_on_the_results": {"notes": ["Within 1.5 eV of the Fermi level the density of states, per eV and atom and averaged over about 0.1 eV, is highest (1.58) at −1.00 eV. It stays above half of that from −1.38 to −0.78 eV. Within 1.5 eV of the Fermi level it is lowest (0.45) at +0.30 eV."]}, "run_times": {"this_property": ["Our DFT code, r²SCAN single point with density of states, 2 runs (10 atoms, 14×14×14 k-mesh for the density of states, spin-polarised): 13 s (8×8×8 k-mesh) and 19 s (11×11×11 k-mesh) on 16 vCPUs (AMD EPYC)."]}}